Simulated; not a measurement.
{"formula": "CrSnMoO6", "space_group": "P4_2nm", "property": "phonon spectrum", "method": {"name": "harmonic phonons by finite displacements in r²SCAN+U", "program": "The DFT code for the forces and phonopy 4.13 for the interpolation, with our own scripts for the force constants and sums", "known_error": "In our tests of r²SCAN on magnetic insulators, mostly with a U, the highest optical frequency at Γ, without any longitudinal shift, was typically 1% from the measured one and at worst 35% (17 crystals), and the entropy, which lacks the spins' part, up to 22% too low (4)."}, "notes": ["The force constants are from frozen waves at 6 distinct wavevectors, on a superlattice that is at least 9 Å across.", "The LO–TO splitting is from Born charges and ε∞ found by perturbation theory with PBEsol+U, on the crystal as relaxed in PBEsol+U, with a U of 2.8 eV on Cr and 4.38 eV on Mo, so the longitudinal modes and the highest frequency are less sure than the rest.", "On a superlattice under 10 Å across the displacements may be off by 5% or more, since it has few of the long waves on which they rest.", "The sums over the modes are given whether or not the crystal survives to each temperature, and leave out anharmonicity, thermal expansion and the spins' part.", "An instability between the calculated wavevectors could be missed, as could a weak one to a uniform strain.", "The Debye temperature is that of a Debye spectrum with the same mean frequency, and can lie far from the usual one, which rests on the sound waves.", "The dispersion's lines are in the reciprocal axes of the conventional cell, and run from Γ up to the wave that doubles the primitive cell. A point with * is interpolated, which is least sure for the lowest branches, and can make a real mode imaginary. At ζ = 0 the longitudinal modes have their shift for that direction. On a superlattice under 10 Å across, a low mode with * can be off by half or more, as one was in our test of HfVGe.", "The values leave out spin–orbit coupling.", "The remaining notes are on the crystal's structure and ground state.", "The gap in r²SCAN+U may be too narrow, but a U on Mo or W can also open a gap in a crystal that is really a metal.", "r²SCAN+U can choose the wrong magnetic order, or give one to a crystal that really has none."], "caution": "The crystal's structure or ground state is in some doubt; see the notes after the results.", "values": {"has_imaginary_modes": false, "highest_frequency_cm-1": 790, "optical_frequencies_at_gamma_cm-1": [109, 109, 145, 167, 167, 171, 219, 219, 237, 251, 265, 268, 268, 289, 289, 292, 308, 308, 314, 332, 332, 355, 355, 359, 359, 378, 412, 437, 467, 467, 491, 491, 506, 506, 512, 527, 527, 532, 565, 565, 579, 597, 620, 628, 628, 637, 664, 692, 699, 763, 790], "frequencies_at_zone_boundary_cm-1": {"Z": [70, 70, 77, 77, 147, 147, 172, 172, 177, 177, 216, 216, 237, 237, 261, 261, 300, 300, 308, 308, 313, 313, 331, 331, 354, 354, 362, 362, 402, 402, 472, 472, 477, 477, 514, 514, 515, 515, 526, 526, 565, 565, 587, 587, 625, 625, 628, 628, 677, 677, 701, 701, 780, 780], "M": [87, 87, 113, 113, 132, 132, 174, 174, 201, 201, 237, 237, 265, 265, 270, 270, 286, 286, 286, 286, 320, 320, 322, 322, 353, 353, 363, 363, 413, 413, 452, 452, 475, 475, 495, 495, 521, 521, 521, 521, 537, 537, 540, 540, 575, 575, 634, 634, 697, 697, 733, 733, 771, 771], "A": [89, 89, 112, 112, 158, 158, 174, 178, 228, 228, 233, 233, 250, 250, 259, 259, 265, 275, 284, 284, 285, 286, 316, 324, 374, 375, 387, 387, 417, 417, 452, 457, 478, 478, 483, 483, 510, 519, 519, 528, 537, 544, 544, 544, 573, 573, 634, 634, 691, 698, 736, 737, 763, 775], "X": [121, 121, 153, 153, 174, 174, 180, 180, 185, 185, 205, 205, 244, 244, 254, 254, 276, 276, 312, 312, 324, 324, 333, 333, 344, 344, 365, 365, 405, 405, 446, 446, 475, 475, 502, 502, 517, 517, 535, 535, 548, 548, 579, 579, 620, 620, 643, 643, 681, 681, 724, 724, 778, 778], "R": [129, 129, 152, 152, 168, 168, 182, 182, 192, 192, 220, 220, 237, 237, 258, 258, 278, 278, 296, 296, 306, 306, 325, 325, 352, 352, 387, 387, 394, 394, 444, 444, 477, 477, 506, 506, 515, 515, 539, 539, 544, 544, 579, 579, 622, 622, 650, 650, 663, 663, 741, 741, 768, 768]}, "dispersion_cm-1": {"(ζ, 0, 0)": {"ζ = 0": [0, 0, 0, 109, 112, 145, 167, 167, 171, 219, 228, 237, 251, 265, 268, 286, 289, 291, 292, 308, 314, 322, 332, 339, 355, 359, 359, 378, 392, 412, 437, 467, 468, 491, 492, 506, 512, 516, 527, 532, 542, 565, 579, 597, 606, 620, 628, 637, 664, 692, 699, 740, 763, 790], "ζ = 1/4*": [74, 102, 120, 120, 133, 152, 172, 173, 176, 207, 211, 233, 243, 249, 261, 274, 289, 292, 302, 312, 324, 325, 331, 336, 344, 348, 364, 371, 398, 410, 437, 461, 470, 485, 497, 508, 510, 515, 531, 534, 545, 555, 571, 587, 603, 621, 640, 656, 677, 684, 694, 746, 762, 787], "ζ = 1/2": [121, 121, 153, 153, 174, 174, 180, 180, 185, 185, 205, 205, 244, 244, 254, 254, 276, 276, 312, 312, 324, 324, 333, 333, 344, 344, 365, 365, 405, 405, 446, 446, 475, 475, 502, 502, 517, 517, 535, 535, 548, 548, 579, 579, 620, 620, 643, 643, 681, 681, 724, 724, 778, 778]}, "(ζ, ζ, 0)": {"ζ = 0": [0, 0, 0, 109, 112, 145, 167, 167, 171, 219, 228, 237, 251, 265, 268, 286, 289, 291, 292, 308, 314, 322, 332, 339, 355, 359, 359, 378, 392, 412, 437, 467, 468, 491, 492, 506, 512, 516, 527, 532, 542, 565, 579, 597, 606, 620, 628, 637, 664, 692, 699, 740, 763, 790], "ζ = 1/4*": [75, 96, 109, 140, 153, 170, 175, 183, 189, 196, 218, 219, 239, 250, 257, 280, 282, 294, 297, 303, 312, 322, 335, 336, 344, 345, 371, 375, 396, 413, 438, 458, 477, 482, 493, 503, 518, 518, 521, 532, 540, 551, 570, 573, 589, 619, 629, 645, 671, 702, 707, 745, 767, 787], "ζ = 1/2": [87, 87, 113, 113, 132, 132, 174, 174, 201, 201, 237, 237, 265, 265, 270, 270, 286, 286, 286, 286, 320, 320, 322, 322, 353, 353, 363, 363, 413, 413, 452, 452, 475, 475, 495, 495, 521, 521, 521, 521, 537, 537, 540, 540, 575, 575, 634, 634, 697, 697, 733, 733, 771, 771]}, "(0, 0, ζ)": {"ζ = 0": [0, 0, 0, 109, 109, 145, 167, 167, 171, 219, 219, 237, 251, 265, 268, 268, 289, 289, 294, 308, 308, 314, 332, 332, 355, 355, 359, 363, 378, 412, 467, 467, 491, 491, 506, 506, 512, 516, 527, 527, 565, 565, 579, 597, 619, 628, 628, 637, 664, 671, 692, 704, 765, 790], "ζ = 1/4*": [39, 39, 76, 99, 99, 154, 170, 170, 181, 208, 218, 218, 232, 264, 264, 274, 280, 294, 294, 309, 309, 332, 332, 339, 342, 355, 355, 367, 389, 410, 469, 469, 484, 484, 511, 511, 513, 516, 527, 527, 565, 565, 582, 593, 620, 628, 628, 632, 669, 677, 697, 701, 770, 787], "ζ = 1/2": [70, 70, 77, 77, 147, 147, 172, 172, 177, 177, 216, 216, 237, 237, 261, 261, 300, 300, 308, 308, 313, 313, 331, 331, 354, 354, 362, 362, 402, 402, 472, 472, 477, 477, 514, 514, 515, 515, 526, 526, 565, 565, 587, 587, 625, 625, 628, 628, 677, 677, 701, 701, 780, 780]}}, "density_of_states": {"bin_width_cm-1": 40, "percent_of_modes": [0, 1, 4, 5, 8, 7, 6, 10, 7, 6, 2, 6, 8, 8, 4, 5, 3, 3, 3, 4]}, "mean_frequency_cm-1": 402, "mean_frequency_by_element_cm-1": {"Cr": 314, "Sn": 209, "Mo": 258, "O": 473}, "debye_temperature_of_the_mean_frequency_K": 772, "widest_gap_cm-1": 19, "branch_groups": [{"branches": 30, "range_cm-1": [0, 417], "kinetic_energy_percent": {"O": 45, "Sn": 19, "Cr": 18, "Mo": 18}}, {"branches": 22, "range_cm-1": [436, 750], "kinetic_energy_percent": {"O": 93}}, {"branches": 2, "range_cm-1": [761, 790], "kinetic_energy_percent": {"O": 97}}], "zero_point_energy_meV_per_atom": 74.8, "vibrational_free_energy_meV_per_atom": {"50 K": 75, "100 K": 74, "200 K": 68, "298 K": 55, "600 K": -19, "1000 K": -171}, "vibrational_entropy_J_per_K_mol_atoms": {"50 K": 0.5, "100 K": 2.8, "200 K": 9.4, "298 K": 15.8, "600 K": 30.3, "1000 K": 42.3}, "isochoric_heat_capacity_J_per_K_mol_atoms": {"50 K": 1.5, "100 K": 5.8, "200 K": 13.6, "298 K": 18.1, "600 K": 22.8, "1000 K": 24.1}, "isochoric_specific_heat_at_298_K_J_per_g_K": 0.448, "mean_on_site_force_constant_N_per_m": {"Cr": 344, "Sn": 403, "Mo": 483, "O": 239}, "rms_displacement_along_one_axis_at_298_K_Å": {"Cr": 0.053, "Sn": 0.054, "Mo": 0.051, "O": 0.069}, "rms_displacement_along_one_axis_at_0_K_Å": {"Cr": 0.035, "Sn": 0.029, "Mo": 0.03, "O": 0.052}, "rms_displacement_by_axis_at_298_K_Å": {"Cr": {"c": 0.05, "perpendicular to c": 0.055}, "Sn": {"c": 0.05, "perpendicular to c": 0.056}, "Mo": {"c": 0.048, "perpendicular to c": 0.053}, "O": {"c": 0.062, "perpendicular to c": 0.072}}}, "structure": {"cell": {"a": 4.62, "c": 9.352}, "sites": [["Cr", "2a", 0, 0, 0], ["Sn", "2a", 0, 0, 0.3334], ["Mo", "2a", 0, 0, 0.6665], ["O", "4c", 0.1878, 0.1878, 0.8334], ["O", "4c", 0.1976, 0.1976, 0.5047], ["O", "4c", 0.2024, 0.2024, 0.1626]], "relaxed_in": "r²SCAN+U (U = 1 eV on Cr and 2.7 eV on Mo)", "starting_structure": "a calculated one from the Alexandria database"}, "ground_state": {"method": "r²SCAN+U", "program": "dft", "energy_above_hull_meV_per_atom": 15, "magnetic_order": "ferromagnetic"}, "notes_on_the_results": {"notes": ["The optical frequencies at Γ are without the shift of the longitudinal modes, which takes none above the highest.", "The zone's boundary is listed only where a wave doubles the cell. The softest mode there has 45% of its kinetic energy on Sn, 28% on Mo, 17% on O and 11% on Cr, and moves the atoms mostly perpendicular to c. Sn moves furthest.", "The forces are those of its calculated ferromagnetic order at 0 K.", "The remaining notes are on the crystal's structure and ground state.", "The gap depends on the magnetic order: on the k-points of the final runs in r²SCAN+U, an order with opposed spins at +1.6 meV per Cr or Mo atom has a gap about 0.4 eV wider than the given order's."]}, "run_times": {"this_property": ["r²SCAN+U single point (18 atoms, 128 k-points, spin-polarised): 34 s on 4 vCPUs (AMD EPYC).", "r²SCAN+U single point, 74 runs (spin-polarised): from 22 s (18 atoms, 128 k-points) to 97 s (36 atoms, 64 k-points) on 16 vCPUs, summing to 68 min.", "PBEsol+U single point, 5 runs (18 atoms, spin-polarised): from 12 s (32 k-points, light settings) to 28 s (192 k-points) on 4 vCPUs (AMD EPYC), summing to 83 s.", "PBEsol+U search for the lowest filling of the orbitals, 2 runs (18 atoms, 16 k-points, spin-polarised, light settings): 9 to 66 s each on 4 vCPUs (AMD EPYC).", "PBEsol+U relaxation (18 atoms, 75 k-points, spin-polarised, 5 steps): 26 s on 4 vCPUs (AMD EPYC).", "PBEsol+U single point with band energies (18 atoms, 192 k-points, bands at 60 k-points, spin-polarised): 22 s on 16 vCPUs (AMD EPYC).", "PBEsol+U single point with band energies (18 atoms, 192 k-points, bands at 18 k-points, spin-polarised): 32 s on 4 vCPUs (AMD EPYC).", "PBEsol+U DFPT permittivity and Born charges with their ground state (18 atoms, 128 k-points, further k-points of its own for the field's response, spin-polarised): 41 s on 16 vCPUs (AMD EPYC).", "phonopy, phonon spectrum and thermal properties from given force constants (18 atoms): 3 s on 4 vCPUs (AMD EPYC).", "phonopy, phonon density of states from given force constants (18 atoms): 2 s on 4 vCPUs (AMD EPYC).", "phonopy, phonon dispersion from given force constants (18 atoms): 2 s on 4 vCPUs (AMD EPYC).", "Together these used 19 vCPU-hours."]}}